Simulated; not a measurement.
{"fragment": "TiF2", "formula": "TiF2", "face": "Al₃Ti(110)", "about": "Part of a network of reactions for the thermal atomic layer deposition of Al3Ti on itself. The slab was cut from the crystal at rev-vdW-DF2's lattice (a = 3.833, c = 8.610 Å), and is 8.1 Å thick, with its lowest 57% of atoms held and Al outermost. In rev-vdW-DF2 it had the lowest surface energy of 23 endings of 9 low-index faces that aren't polar, each in its smallest cell, at chemical potentials midway between those of the film's equilibria with its two neighbouring solids. In rev-vdW-DF2's tests of this slab with Cl, CO and an adatom, a finer k-mesh than the energies' moved an energy of adsorption by up to 0.03 eV (1.9%), a wider cell (where the site was the same) by 0.007 eV (0.5%), and more held layers by 0.07 eV (4.5%), where the percentages are of those energies' mean size.", "method": "Plane-wave PAW DFT. rev-vdW-DF2 made the structures and vibrations, from starts that learned potentials proposed, and r²SCAN+rVV10, optB88-vdW and RPBE are single points on those structures. optB88-vdW is close kin to rev-vdW-DF2, so their agreement shows little, and RPBE has no dispersion, so it binds large fragments too weakly. A star marks what is adsorbed. Each fragment is alone in its cell on a clean face, where a film that grows is crowded and rough. Energies are electronic, with no zero-point energy unless they say so. The slab is Al66Ti18, with its lowest 48 atoms held, in a cell of 1.40 nm² by 25 Å, with a dipole correction. Its k-mesh is 2×2 shifted for structures and 3×3 shifted for energies, which are extrapolated from a Gaussian smearing of 0.2 eV. Each energy had a search for lower electronic states. rev-vdW-DF2's also tested for a magnet, and the other methods have spin only where it found one. Free molecules and solids were relaxed in rev-vdW-DF2 too, in cells and meshes of their own, and each method has one cutoff for them and the slab. Atoms count as bonded within 1.22 times the sum of their covalent radii plus 0.1 Å, and hollows of different stacking aren't told apart. Wavenumbers are with the slab held still, so by the reduced mass the stretch of a bond to one of its atoms is too low, by up to about half where that atom is much the lighter.", "search": "The learned potential PET-MAD relaxed 112 starts, which were made by docking it at random sites. It then tried 64 changes to the lowest. Another learned potential relaxed 144 more starts. DFT relaxed 5 of the proposed structures.", "known_errors": ["Against 9 binding energies of H, O and small molecules on Ru, Rh and Ir, derived from measurements, the mean absolute error was 0.33 eV (29% of the mean size) in rev-vdW-DF2, 0.49 (43%) in r²SCAN+rVV10, 0.33 (29%) in optB88-vdW and 0.29 (25%) in RPBE. In rev-vdW-DF2, all of them were too strong. RPBE's error is mostly that of NH₃ and two alkanes, which it binds too weakly or not at all. In rev-vdW-DF2, 7 differences between them of over 0.2 eV (0.61 on average) were 25% off, and 100% had the right sign. So rev-vdW-DF2 missed our pass mark (0.2 eV and 25%, with differences under 50% off and 85% right in sign). Trends between faces are barely tested. No measured case had a halogen, a precursor or a large ligand, or was on Mo or a compound.", "In all 26 whole reactions that were checked against tabulated enthalpies (of metal halides, carbonyls and RuO₄), all four methods put the way from the gaseous precursor to the film too far uphill, by a mean 1.6 to 1.9 eV a molecule (47% to 57% of the mean size). Their spread doesn't show this error, and how it's shared among the steps is unknown.", "A random 75 early fragments were searched again, about three times as hard and from another seed. In rev-vdW-DF2 that found a state over 0.1 eV lower (3% of a mean formation energy) in 6 of them, by at most 0.8 eV. The larger ones among them had had about 50 to 65 starts on PET-MAD, where later ones have 112."], "formation_energy_eV": {"reaction": "Ti(solid) + 2 HF(g) → TiF2* + H2(g)", "rev-vdW-DF2": -3.75, "r²SCAN+rVV10": -4.03, "optB88-vdW": -3.96, "RPBE": -3.29, "range": "0.74 eV, 20% of their mean size (0.28 eV without RPBE)", "signs": "agree"}, "in_rev-vdW-DF2": {"bonded": "Ti to 4 Al and 1 Ti; F to 1 Al (×2)", "bonds_to_the_slab_Å": {"Ti1–Ti(s)": [2.58], "Ti1–Al(s)": [2.83, 2.83, 2.83, 2.83], "F2–Al(s)": [1.93], "F3–Al(s)": [1.93]}, "own_bonds_Å": {"Ti1–F2": 1.96, "Ti1–F3": 1.96}, "bader_charge_e": -0.7, "bader_charges_e": {"Ti1": 1.01, "F2": -0.85, "F3": -0.85}, "work_function_eV": {"clean": 4.3, "with_it": 4.24}, "d_band_centre_of_the_bonded_atoms_when_clean_eV": 1.23, "largest_move_of_a_slab_atom_Å": 0.11, "wavenumbers_cm-1": "100 131 140 161 202 255 258 439 504", "poses_and_their_eV_above_it_on_the_structures_mesh": [["Ti to 4 Al and 1 Ti; F to 1 Al (×2)", 0.0], ["Ti to 5 Al; F to 1 Al", 0.29], ["Ti to 5 Al; F to 1 Al (×2)", 0.36]], "structure_Å": "Ti1 0.00 0.00 1.25; F2 1.28 -1.36 1.85; F3 -1.27 1.36 1.85; Ti(s) 0.00 0.00 -1.33; Al(s) -1.38 -2.14 0.02; Al(s) 1.39 2.14 0.02; Al(s) 1.41 -2.16 0.10; Al(s) -1.40 2.16 0.10"}, "run_times": ["a search for a fragment's poses with the learned potential PET-MAD (87 atoms): 446 s on 16 vCPUs (Intel Xeon).", "relaxations with a learned potential, and not DFT (87 atoms): 14 s on one shared H100.", "rev-vdW-DF2 relaxation of a slab, 6 runs (84 to 87 atoms): 22 to 426 s each on 16 vCPUs (AMD EPYC, Intel Xeon).", "rev-vdW-DF2 single point on a slab, with a search for lower electronic states, 3 runs (84 to 87 atoms): 16 to 540 s each on 16 vCPUs (AMD EPYC, Intel Xeon).", "r²SCAN+rVV10 single point on a slab, with a search for lower electronic states, 2 runs (84 to 87 atoms): 87 to 303 s each on 16 vCPUs (AMD EPYC, Intel Xeon).", "optB88-vdW single point on a slab, with a search for lower electronic states, 2 runs (84 to 87 atoms): 23 to 262 s each on 16 vCPUs (AMD EPYC, Intel Xeon).", "RPBE single point on a slab, with a search for lower electronic states, 2 runs (84 to 87 atoms): 21 to 32 s each on 16 vCPUs (AMD EPYC).", "rev-vdW-DF2 force constants of an adsorbate by finite differences in the DFT code (87 atoms): 333 s on 16 vCPUs (Intel Xeon)."]}